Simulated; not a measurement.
{"subject": "InGaZnO₄ with Lu on 11.1% of the Zn sites (1.4×10²¹ cm⁻³)", "series": ["Dopants on 11.1% of the Zn sites of InGaZnO₄ (1.4×10²¹ cm⁻³)", "Lu on Zn in InGaZnO₄"], "host": {"name": "InGaZnO₄", "space_group": "R3m", "conventional_vectors_ang": {"a": [-1.655, 2.867, 0.0], "b": [3.311, 0.0, 0.0], "c": [0.0, 0.0, -25.765]}, "about": "Its lattice was relaxed beforehand in our DFT code, with r²SCAN. It's a crystal with its Ga and Zn in separate layers. Real IGZO has those mixed, and in transistors is mostly amorphous.", "conduction_edge_at": "Γ", "valence_edge_at": "0.33 of the way from Γ to Z"}, "cell": {"about": "One neutral dopant in a periodic cell with the undoped lattice, so the dopants form an ordered array, all of them substitutional, with no pairs, clusters or compensating defects. It doesn't show whether so much can be dissolved, or how much of it would be active in a real sample. In particular, one neutral dopant can't form a negative DX centre by taking another's electron.", "formula": "Zn8In9Ga9O36Lu", "nearest_dopants_apart_ang": 9.9, "vectors_ang": [[-4.966, 8.601, 0.0], [9.932, 0.0, 0.0], [4.966, -0.956, -8.588]]}, "structure": {"method": "r²SCAN in VASP 6.6.1 (our patched build), on a k-mesh of 3×3×3, through Γ, with our own optimiser. PBEsol first relaxed 6 starts with no symmetry in a cell of 63 atoms: the dopant on its site, with its neighbours moved out or in, with a bond broken in either of two ways, and shaken. r²SCAN then relaxed the lowest few there, each with the symmetry that it nearly had, and the best once more with no symmetry and a bond stretched. A form with less symmetry is taken only if it's lower by about 0.03 eV. In r²SCAN, a dopant whose valence differs from the replaced atom's began with a moment, and unless one is given lost it, or was lower without it. A hybrid's own relaxation, which wasn't run, might trap a carrier that this leaves free.", "site": "Zn site, beside 4 O", "point_group": "m", "dopant's_move_ang": 0.04, "bonds_ang": ["O 2.073", "O 2.077", "O 2.080", "O 2.080"], "the_replaced_atom's_bonds_ang": ["O 1.969", "O 1.993", "O 1.993", "O 1.993"], "atoms_near_the_dopant_ang": ["Lu 0.000 0.000 0.000", "O 0.000 -0.002 -2.073", "O 0.000 2.007 0.533", "O -1.741 -1.006 0.530", "O 1.741 -1.006 0.530", "O 0.000 -0.001 2.347", "Ga -1.682 -0.980 2.535", "Ga 1.682 -0.980 2.535", "Ga 0.000 1.945 2.550", "Zn 3.365 0.008 -0.048", "Zn -3.365 0.008 -0.048", "Zn -1.688 2.911 -0.050", "Zn 1.688 2.911 -0.050", "Zn 1.680 -2.923 -0.056", "Zn -1.680 -2.923 -0.056", "In 0.000 1.930 -3.124", "In -1.670 -0.965 -3.130", "In 1.670 -0.965 -3.130", "O 3.287 -0.002 -2.003", "O -3.287 -0.002 -2.003", "O 0.000 -3.814 0.517", "O 3.304 1.905 0.527", "O -3.304 1.905 0.527", "O -1.644 2.853 -2.007", "O 1.644 2.853 -2.007", "O 1.657 -2.850 -2.015", "O -1.657 -2.850 -2.015", "O 1.655 2.868 2.487", "O -1.655 2.868 2.487", "O -1.657 -2.875 2.480", "O 1.657 -2.875 2.480", "O 3.312 -0.002 2.502", "O -3.312 -0.002 2.502"], "notes": ["This cell's shape keeps only a mirror of the crystal's symmetry."]}, "lattice_strain": {"method": "r²SCAN in VASP 6.6.1 (our patched build): the doped cell's stress, less the undoped cell's and corrected for the plane waves' cutoff and the forces left on its atoms, over the host's stiffness. This is the strain that would free the cell, to first order, averaged over the dopant's orientations. It includes the free carriers' own effect. The bands below are at the undoped lattice, and the gap's further change is the undoped host's under this strain, in r²SCAN.", "known_error": "Against measured lattices, for 17 dopants in Si, Ge, diamond, GaAs, GaSb and two oxides, the median error in the strain over the dopants' density was 0.25 Å³, or 9%, with every sign right, which passed our check. In those oxides, Nb's in SrTiO₃ was 1% too large, and Sn's in In₂O₃ 37% too small. It has no layered host.", "mean_linear_strain_percent": 0.526, "by_axis_percent": {"across c": 0.401, "along c": 0.776}, "linear_strain_over_the_dopants'_density_ang3": 3.86, "gap's_further_change_eV": -0.067}, "bands": {"method": "Each method is a self-consistent run in VASP 6.6.1 (our patched build) on the structure above, with a Gaussian smearing of 0.08 eV and no spin–orbit coupling. Our own script unfolds its orbitals by projecting them on the host's Bloch states. A doped cell's band edge is where most of the weight of the host's edge state has gone, so the dopant's own states may lie in the gap beyond it. Where the dopant splits degenerate states, an edge or valley is the mean of those that fold onto one k-point of the cell. Changes are from the same cell with no dopant, and an edge's own shift is against the mean potential at the cores of the host's atoms beyond the dopant's neighbours. A share on an atom is that of the weight within all the atoms' spheres. Carriers count as free where over half of their orbital (or 35%, if that gives a whole number of them) lies on the host's few states nearest the edge, or nearly all on its nearest dozen, and the edge itself holds some. Two filled orbitals that share one such state evenly count as one. The plane waves reach 430 eV, with the PAW files Ga_d_GW, In_d_GW, Lu_3, O_GW and Zn_GW. The undoped host's Fermi surface for that many carriers comes from fine k-meshes of its primitive cell, in the same method, at 0 K, and gives the rigid bands' values. The unfolded band's shift and slope at one pair of k-points then give the values with the dopant, and those with the same carriers in a uniform background in its place. Those points lie away from the array's Bragg planes, on HSE06's surface for the nearest of 0.5, 1, 2 or 3 carriers in the cell. An ordered array also slows an orbital just by mixing in the host's states that it folds nearby, as a random alloy wouldn't. So the slope is divided by that which the same mixture of up to 14 of the nearest would have in the rigid bands. The Fermi level and the edges keep the array's repulsion between those states, except among nearly level ones, whose mean is taken. The optical mass is ne²/ε₀ωp², with ωp unscreened, so a measured plasma edge lies lower by about √ε∞. It has no enhancement by phonons. None of these functionals has the carriers' dynamical screening, which narrows a real doped crystal's gap, and only the hybrid has part of their exchange. The absorption edge is the lowest vertical transition that the carriers don't block, whether or not it's allowed, with no excitons or band tails. The band that holds no carriers is taken to shift as its edge does. The array folds host states near the conduction edge onto each other, and the dopant's self-consistent potential mixes them. The scattering potential is the root-mean-square matrix element between those that first become nearly level, about 1.51 eV from the edge and 0.73 Å⁻¹ apart, times the cell's volume. Where a second band is nearly level at the same wavevector, the mean includes the element with it too, which may be zero by symmetry. In the Born approximation the rate of scattering between them goes as its square. It isn't a mobility, and says nothing of scattering between other states. It's left out where the dopant mixes them strongly with further levels.", "known_error": "The masses missed our check against measured plasma energies: for 10 pairs of host and dopant, HSE06's median error was 32%, and the meta-GGAs' 19 to 34%. In HSE06, Mo in In₂O₃ got no mass, and counts as a miss. P in Ge was within 1%, Sn in In₂O₃ about 10% too light, C in GaAs 45% too heavy, and Nb in SrTiO₃ 65% too light. Two labs' masses for Al in ZnO themselves differ by a factor of 1.8. The rise of the absorption edge, or of the Fermi level over the valence edge, missed our check: for 10 donors in oxides and GaN, HSE06's was always above the measured one, by a median of 0.24 eV, or 82%, and the meta-GGAs' by 0.23 to 0.29 eV. It had the right order in 39 of the 41 pairs of one lab's samples that differ by over 0.05 eV. The gap's narrowing by carriers missed our check: for Si in β-Ga₂O₃ and Zn in GaAs, HSE06 gave only about 12% of that inferred from measurements, and the meta-GGAs about 5%. In our tests on F in ZnO and Al in Si, a cutoff of 620 eV with finer grids moved the meta-GGAs' change of gap, Fermi level and mass by at most 1%. For Al in 54 atoms of Si, a finer k-mesh moved HSE06's by 3%, 1% and under 1%. The array's shape matters. For 147 dopants in two shapes of cell, scaled to one concentration, r²SCAN's change of gap differed by a median of 0.012 eV (28% of it), and for one in ten by over 0.04 eV, or more than its own size. Between two shapes of cell, for 120 donors and acceptors in r²SCAN, the dopant's effect on the Fermi level differed by a median of 0.006 eV (2% of its depth), and for one in ten by over 0.04 eV (9%). Its effect on the mass differed by under 4% of the mass for nine in ten.", "HSE06, a screened hybrid": {"k_mesh": "2×2×2, shifted off Γ", "spin": "It was run without spin.", "outcome": "Each dopant gives 1 free electron to the host's conduction band, or 1.4×10²¹ cm⁻³.", "undoped_gap_eV": 2.995, "gap_change_eV": 0.019, "conduction_edge": {"shift_eV": -0.147, "weight_kept_percent": 99, "on_the_dopant_percent": 1.4}, "valence_edge": {"shift_eV": -0.166, "weight_kept_percent": 73, "on_the_dopant_percent": 0.5}, "free_electrons": {"with_the_dopant": {"fermi_level_above_the_conduction_edge_eV": 1.354, "fermi_level_above_the_valence_edge_eV": 4.367, "absorption_edge's_rise_eV": 1.381, "optical_mass_in_electron_masses": 0.443, "unscreened_plasma_energy_eV": 2.06}, "undoped_in_a_uniform_background": {"gap_change_eV": -0.13, "fermi_level_above_the_conduction_edge_eV": 1.374, "absorption_edge's_rise_eV": 1.253, "optical_mass_in_electron_masses": 0.441, "unscreened_plasma_energy_eV": 2.06}, "undoped_with_rigid_bands": {"fermi_level_above_the_conduction_edge_eV": 1.329, "absorption_edge's_rise_eV": 1.338, "optical_mass_in_electron_masses": 0.453, "optical_mass_by_axis": {"across c": 0.424, "along c": 0.526}, "unscreened_plasma_energy_eV": 2.04, "states_at_the_fermi_level_per_eV_cm3": 2e+21}}, "band_at_the_fermi_surface": {"slope_over_the_undoped_band's": 1.02, "with_only_the_seven_nearest_put_down_to_the_array": 1.02, "with_the_array's_own_slowing": 1.02, "weight_kept_percent": 99, "on_the_dopant_percent": 1.0, "mostly_in_its_shell": "s", "on_the_replaced_atom_when_undoped_percent": 0.9}, "scattering_potential_for_electrons_eV_ang3": 2.0}, "r²SCAN, a meta-GGA": {"k_mesh": "5×5×5, through Γ", "spin": "It was run without spin.", "outcome": "Each dopant gives 1 free electron to the host's conduction band, or 1.4×10²¹ cm⁻³.", "undoped_gap_eV": 1.749, "gap_change_eV": 0.165, "conduction_edge": {"shift_eV": -0.008, "weight_kept_percent": 99, "on_the_dopant_percent": 1.4}, "valence_edge": {"shift_eV": -0.173, "weight_kept_percent": 79, "on_the_dopant_percent": 0.7}, "free_electrons": {"with_the_dopant": {"fermi_level_above_the_conduction_edge_eV": 1.319, "fermi_level_above_the_valence_edge_eV": 3.233, "absorption_edge's_rise_eV": 1.493, "optical_mass_in_electron_masses": 0.466, "unscreened_plasma_energy_eV": 2.01}, "undoped_in_a_uniform_background": {"gap_change_eV": -0.002, "fermi_level_above_the_conduction_edge_eV": 1.344, "absorption_edge's_rise_eV": 1.351, "optical_mass_in_electron_masses": 0.463, "unscreened_plasma_energy_eV": 2.01}, "undoped_with_rigid_bands": {"fermi_level_above_the_conduction_edge_eV": 1.338, "absorption_edge's_rise_eV": 1.346, "optical_mass_in_electron_masses": 0.464, "optical_mass_by_axis": {"across c": 0.444, "along c": 0.512}, "unscreened_plasma_energy_eV": 2.01, "states_at_the_fermi_level_per_eV_cm3": 2.1e+21}}, "band_at_the_fermi_surface": {"slope_over_the_undoped_band's": 1.0, "with_only_the_seven_nearest_put_down_to_the_array": 1.0, "with_the_array's_own_slowing": 1.0, "weight_kept_percent": 99, "on_the_dopant_percent": 1.0, "mostly_in_its_shell": "s", "on_the_replaced_atom_when_undoped_percent": 0.8}, "scattering_potential_for_electrons_eV_ang3": 5.0}, "TASK, a meta-GGA made for band gaps": {"k_mesh": "5×5×5, through Γ", "spin": "It was run without spin.", "outcome": "Each dopant gives 1 free electron to the host's conduction band, or 1.4×10²¹ cm⁻³.", "undoped_gap_eV": 2.672, "gap_change_eV": 0.14, "conduction_edge": {"shift_eV": -0.044, "weight_kept_percent": 99, "on_the_dopant_percent": 1.2}, "valence_edge": {"shift_eV": -0.184, "weight_kept_percent": 80, "on_the_dopant_percent": 0.6}, "free_electrons": {"with_the_dopant": {"fermi_level_above_the_conduction_edge_eV": 1.24, "fermi_level_above_the_valence_edge_eV": 4.051, "absorption_edge's_rise_eV": 1.391, "optical_mass_in_electron_masses": 0.474, "unscreened_plasma_energy_eV": 1.99}, "undoped_in_a_uniform_background": {"gap_change_eV": -0.034, "fermi_level_above_the_conduction_edge_eV": 1.262, "absorption_edge's_rise_eV": 1.239, "optical_mass_in_electron_masses": 0.47, "unscreened_plasma_energy_eV": 2.0}, "undoped_with_rigid_bands": {"fermi_level_above_the_conduction_edge_eV": 1.249, "absorption_edge's_rise_eV": 1.26, "optical_mass_in_electron_masses": 0.474, "optical_mass_by_axis": {"across c": 0.443, "along c": 0.549}, "unscreened_plasma_energy_eV": 1.99, "states_at_the_fermi_level_per_eV_cm3": 2.1e+21}}, "band_at_the_fermi_surface": {"slope_over_the_undoped_band's": 1.0, "with_only_the_seven_nearest_put_down_to_the_array": 1.0, "with_the_array's_own_slowing": 1.0, "weight_kept_percent": 99, "on_the_dopant_percent": 0.9, "mostly_in_its_shell": "s", "on_the_replaced_atom_when_undoped_percent": 0.8}, "scattering_potential_for_electrons_eV_ang3": 8.0}, "LAK, a meta-GGA made for gaps and bonding": {"k_mesh": "5×5×5, through Γ", "spin": "It was run without spin.", "outcome": "Each dopant gives 1 free electron to the host's conduction band, or 1.4×10²¹ cm⁻³.", "undoped_gap_eV": 1.981, "gap_change_eV": 0.18, "conduction_edge": {"shift_eV": 0.005, "weight_kept_percent": 99, "on_the_dopant_percent": 1.5}, "valence_edge": {"shift_eV": -0.175, "weight_kept_percent": 80, "on_the_dopant_percent": 0.7}, "free_electrons": {"with_the_dopant": {"fermi_level_above_the_conduction_edge_eV": 1.29, "fermi_level_above_the_valence_edge_eV": 3.451, "absorption_edge's_rise_eV": 1.478, "optical_mass_in_electron_masses": 0.466, "unscreened_plasma_energy_eV": 2.01}, "undoped_in_a_uniform_background": {"gap_change_eV": 0.017, "fermi_level_above_the_conduction_edge_eV": 1.312, "absorption_edge's_rise_eV": 1.337, "optical_mass_in_electron_masses": 0.463, "unscreened_plasma_energy_eV": 2.02}, "undoped_with_rigid_bands": {"fermi_level_above_the_conduction_edge_eV": 1.309, "absorption_edge's_rise_eV": 1.317, "optical_mass_in_electron_masses": 0.464, "optical_mass_by_axis": {"across c": 0.443, "along c": 0.511}, "unscreened_plasma_energy_eV": 2.01, "states_at_the_fermi_level_per_eV_cm3": 2.1e+21}}, "band_at_the_fermi_surface": {"slope_over_the_undoped_band's": 1.0, "with_only_the_seven_nearest_put_down_to_the_array": 1.0, "with_the_array's_own_slowing": 0.99, "weight_kept_percent": 99, "on_the_dopant_percent": 1.1, "mostly_in_its_shell": "s", "on_the_replaced_atom_when_undoped_percent": 0.9}, "scattering_potential_for_electrons_eV_ang3": 3.0}, "agreement": "The methods agree on the number of free carriers. At the undoped lattice the gap widens in HSE06, r²SCAN, TASK and LAK. Against the rigid bands', the optical mass changes by no more than 8% in HSE06, r²SCAN, TASK and LAK."}, "run_times": ["PBEsol relaxation of a doped cell in VASP, 6 runs (63 atoms): 344 to 590 s each on 8 vCPUs (AMD EPYC).", "r²SCAN relaxation of a doped cell in VASP, 2 runs (63 atoms): 2,144 to 2,930 s each on 32 vCPUs (AMD EPYC, Intel Xeon).", "r²SCAN bands of the doped cell in VASP (63 atoms): 3,148 s on 32 vCPUs (Intel Xeon).", "r²SCAN stress of the doped cell in VASP (63 atoms): 3,522 s on 32 vCPUs (AMD EPYC).", "r²SCAN stress of the undoped cell in VASP (63 atoms): 3,792 s on 32 vCPUs (AMD EPYC).", "r²SCAN bands of the undoped cell in VASP (63 atoms): 2,263 s on 32 vCPUs (AMD EPYC).", "r²SCAN bands of the undoped cell with carriers in a uniform background in VASP (63 atoms): 2,370 s on 32 vCPUs (AMD EPYC).", "TASK bands of the doped cell in VASP (63 atoms): 1,959 s on 32 vCPUs (AMD EPYC).", "TASK bands of the undoped cell in VASP (63 atoms): 4,301 s on 32 vCPUs (AMD EPYC).", "TASK bands of the undoped cell with carriers in a uniform background in VASP (63 atoms): 6,111 s on 32 vCPUs (AMD EPYC).", "LAK bands of the doped cell in VASP (63 atoms): 2,388 s on 32 vCPUs (AMD EPYC).", "LAK bands of the undoped cell in VASP (63 atoms): 1,437 s on 32 vCPUs (Intel Xeon).", "LAK bands of the undoped cell with carriers in a uniform background in VASP (63 atoms): 2,678 s on 32 vCPUs (AMD EPYC).", "HSE06 bands of the doped cell in VASP (63 atoms): 6,370 s on 32 vCPUs (AMD EPYC).", "HSE06 bands of the undoped cell in VASP (63 atoms): 5,249 s on 32 vCPUs (AMD EPYC).", "HSE06 bands of the undoped cell with carriers in a uniform background in VASP (63 atoms): 11,354 s on 32 vCPUs (Intel Xeon)."]}